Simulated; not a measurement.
{"formula": "C9H18S2Te", "space_group": "P2_1", "property": "band gap under pressure", "method": {"name": "r²SCAN+rVV10, from cells of slightly less and more volume with the shape and atoms relaxed, at 0 K", "program": "dft", "known_error": "In our tests of r²SCAN on nine mostly stiff crystals without moments, the gap's dE/d ln V was on average 1.0 eV from the measured one and its dE/dP 7 meV per GPa, though a soft crystal's error per GPa can be many times that."}, "notes": ["Its molecules, chains or layers are only weakly bound to one another, so the modulus, and any slope per GPa, is rough.", "The slopes leave out spin–orbit coupling, which can change them.", "The remaining notes are on the crystal's structure and ground state.", "In a crystal of molecules, the gap in r²SCAN+rVV10 was typically 35 to 45% narrower than by G₀W₀ in our tests."], "caution": "Some of these results are doubtful; see the notes after them.", "structure": {"cell": {"a": 7.687, "b": 5.427, "c": 13.693, "beta": 94.34}, "sites": [["C", "2a", 0.0027, 0, 0.3649], ["C", "2a", 0.0267, 0.6839, 0.2284], ["C", "2a", 0.0735, 0.2705, 0.6862], ["C", "2a", 0.2636, 0.8415, 0.059], ["C", "2a", 0.3023, 0.2311, 0.4501], ["C", "2a", 0.3778, 0.326, 0.3574], ["C", "2a", 0.4182, 0.9149, 0.1288], ["C", "2a", 0.4467, 0.1917, 0.1329], ["C", "2a", 0.4561, 0.6943, 0.6658], ["H", "2a", 0.0297, 0.1394, 0.3103], ["H", "2a", 0.0214, 0.0069, 0.7999], ["H", "2a", 0.0783, 0.1196, 0.6328], ["H", "2a", 0.0868, 0.5798, 0.5856], ["H", "2a", 0.1657, 0.6682, 0.25], ["H", "2a", 0.2092, 0.3087, 0.7117], ["H", "2a", 0.2023, 0.3566, 0.4735], ["H", "2a", 0.2592, 0.643, 0.0466], ["H", "2a", 0.2659, 0.9322, 0.9878], ["H", "2a", 0.2788, 0.306, 0.2964], ["H", "2a", 0.3267, 0.2867, 0.149], ["H", "2a", 0.3499, 0.7384, 0.6109], ["H", "2a", 0.4033, 0.2162, 0.5107], ["H", "2a", 0.4009, 0.8427, 0.2021], ["H", "2a", 0.4033, 0.5238, 0.3652], ["H", "2a", 0.4821, 0.26, 0.062], ["H", "2a", 0.4629, 0.3261, 0.8938], ["H", "2a", 0.4742, 0.4943, 0.6653], ["Te", "2a", 0.0103, 0.9422, 0.1064], ["S", "2a", 0.2059, 0.9263, 0.4359], ["S", "2a", 0.3753, 0.7883, 0.7812]], "relaxed_in": "r²SCAN+rVV10", "starting_structure": "a measured one from the Crystallography Open Database"}, "values": {"gap_slope_with_pressure_meV_per_GPa": -35.7, "gap_slope_with_log_volume_eV": 0.42, "least_direct_gap_slope_with_log_volume_eV": 0.33, "hydrostatic_bulk_modulus_GPa": 11.9}, "ground_state": {"method": "r²SCAN+rVV10", "program": "dft", "energy_above_hull_meV_per_atom": 97, "band_gap_eV": 3.38, "band_gap_with_spin_orbit_eV": 3.36, "magnetic_order": "none"}, "notes_on_the_results": {"notes": ["With 2% less and more volume (steps of 0.02 in ln V), and the shape and atoms relaxed, the pressure changes by +0.26 and −0.22 GPa, which is a bulk modulus of 11.9 GPa. Each 1% of volume changes a by 0.20%, b by 0.62% and c by 0.18%, and the angles too.", "The r²SCAN+rVV10 gap changes by −9 meV when squeezed and by +8 meV when stretched, so dE/d ln V is 0.42 eV and dE/dP is −35.7 meV per GPa.", "The least direct gap changes by −7 meV when squeezed and by +6 meV when stretched, so its dE/d ln V is 0.33 eV and its dE/dP is −27.6 meV per GPa.", "A slope of under 1 eV in the volume is within the method's error, so even its sign is unsure."]}, "run_times": {"this_property": ["r²SCAN+rVV10 relaxation in a fixed cell, 9 runs (60 atoms, 80 k-points): from 59 s (1 step) to 3.3 min (8 steps) on 16 vCPUs (Intel Xeon), summing to 17 min.", "r²SCAN+rVV10 single point with band energies, 3 runs (60 atoms, 18 k-points, bands at 35 k-points): 25 to 32 s each on 16 vCPUs (Intel Xeon), summing to 88 s.", "Together these used 4.9 vCPU-hours."]}}